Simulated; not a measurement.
{"formula": "SrBi2O3(TeO3)", "space_group": "R3", "property": "relaxed structure and formation energy", "method": {"name": "r²SCAN", "program": "dft", "known_error": "On oxides and halides in our tests, it missed measured formation enthalpies by 0.07 eV per atom and volumes by 1% on average. Its competing phases and elements may have used any of our builds. Put on one zero, their energies agreed within 0.13 meV per atom in nine of ten, but about one magnetic run in fifty ended in another state."}, "notes": ["A learned potential took the relaxation's first steps, and DFT finished it. No distortion of lower symmetry was looked for, except any that an order of spins or orbitals brings, so the crystal may be unstable against one.", "The values with spin–orbit coupling rest on a further run, with no atom moved. All the others leave it out. In our tests on four compounds of Pb, formation energies lay 0.12 eV per atom below measured enthalpies on average without the coupling, and 0.03 below with it.", "The hull is built from a list of measured and predicted phases of these elements, in the same method. Most of those were relaxed by a learned potential and then loosely by DFT, which in a few left the potential's cell as it was.", "Without spin–orbit coupling, which lowers free atoms of Tl, Pb, Bi and Po, the cohesive energy is too high.", "A label such as Bi1 counts that element's sites, in the structure's order.", "Our list of phases has no other structure of this formula, so none was compared.", "With spin–orbit coupling a gap in r²SCAN is usually too narrow, so it needn't be nearer the real one than the gap without."], "structure": {"cell": {"a": 6.226, "c": 15.644}, "sites": [["Sr", "3a", 0, 0, 0], ["Bi", "3a", 0, 0, 0.2135], ["Bi", "3a", 0, 0, 0.745], ["Te", "3a", 0, 0, 0.5321], ["O", "9b", 0.0258, 0.7615, 0.6013], ["O", "9b", 0.0917, 0.3713, 0.7925]], "relaxed_in": "r²SCAN", "before_relaxation": {"source": "a calculated one from the Alexandria database", "space_group": "R3", "cell": {"a": 6.245, "c": 15.919}, "sites": [["Sr", "3a", 0, 0, 0], ["Bi", "3a", 0, 0, 0.2111], ["Bi", "3a", 0, 0, 0.7416], ["Te", "3a", 0, 0, 0.5326], ["O", "9b", 0.0166, 0.7545, 0.6035], ["O", "9b", 0.0767, 0.371, 0.7901]]}}, "values": {"formation_energy_eV_per_atom": -1.589, "energy_above_hull_meV_per_atom": 106, "cohesive_energy_eV_per_atom": 4.16, "band_gap_eV": 3.02, "gap_is_direct": false, "least_direct_gap_eV": 3.4, "density_g_per_cm3": 6.92, "volume_Å3_per_atom": 17.51, "magnetic_order": "none", "formation_energy_with_spin_orbit_eV_per_atom": -1.495, "band_gap_with_spin_orbit_eV": 2.43, "least_direct_gap_with_spin_orbit_eV": 2.66, "dimensions_of_bonding": 3, "is_polar": true, "nearest_neighbours_Å": {"Te–O": 1.91, "Bi–O": 2.18, "Sr–O": 2.49}, "neighbours": {"Sr": "6 O (3 at 2.49 and 3 at 2.60 Å)", "Bi1": "6 O (3 at 2.18 and 3 at 2.62 Å) [BiO₃ trigonal pyramid]", "Bi2": "6 O (3 at 2.21 and 3 at 2.74 Å) [BiO₃ trigonal pyramid]", "Te": "3 O at 1.91 Å [TeO₃ trigonal pyramid]", "O1": "1 Te at 1.91 Å, 1 Sr at 2.49 Å and 2 Bi at 2.62 and 2.74 Å", "O2": "2 Bi at 2.18 and 2.21 Å (143° apart) and 1 Sr at 2.60 Å"}, "shortest_distances_of_other_pairs_Å": {"Sr–Bi": 3.34}, "lowest_mixture_of_other_formulas": [{"formula": "Bi2O3", "space_group": "P2_1/c", "share_of_atoms": 0.5, "formation_energy_eV_per_atom": -1.284, "structure_is_from": "the Materials Project"}, {"formula": "SrTeO3", "space_group": "P2_1/c", "share_of_atoms": 0.5, "formation_energy_eV_per_atom": -2.106, "structure_is_from": "the Materials Project"}], "energy_above_that_mixture_meV_per_atom": 106}, "notes_on_the_results": {"notes": ["Through its 6 O, Sr shares a face with 1 Bi, edges with 3 Bi, and corners with 3 Bi and 3 Te. Through its 6 O, Bi1 shares a face with 1 Sr, and corners with 3 Sr, 6 Bi (Bi–O–Bi 124 to 143°) and 3 Te. Through its 6 O, Bi2 shares a face with 1 Te, edges with 3 Sr, and corners with 6 Bi (Bi–O–Bi 124 to 143°). Through its 3 O, Te shares a face with 1 Bi, and corners with 3 Sr and 3 Bi.", "The formation energy is relative to fcc Sr (ferromagnetic in r²SCAN, unlike the real metal; the moments lower that metal by about 8 meV per Sr atom), rhombohedral Bi, trigonal Te and O₂ molecules.", "No moments survive from a start with parallel spins.", "The band gap is indirect, from Γ to a point near k = (0.69, −0.39, 0.27). The least direct gap lies at a point near k = (0.56, −0.36, 1.04). Here k is in the reciprocal axes of the conventional cell.", "Without spin–orbit coupling, a wide gap in r²SCAN of an oxide of Bi is typically within about 10% of the measured edge of absorption."]}, "run_times": {"relaxation_and_ground_state": ["The learned potential PET-MAD, first guess at the structure, which DFT may not use (10 atoms): 16 s on 4 vCPUs (AMD EPYC).", "r²SCAN single point, 2 runs (10 atoms): 7 s (50 k-points) and 21 s (4×4×4 k-mesh, spin-polarised) on 4 vCPUs (AMD EPYC).", "r²SCAN relaxation, 2 runs (10 atoms, 4×4×4 k-mesh, 7 steps): 17 to 19 s each on 4 vCPUs (AMD EPYC).", "r²SCAN relaxation (10 atoms, 6×6×6 k-mesh, 2 steps): 8 s on 16 vCPUs (AMD EPYC).", "r²SCAN single point with band energies, 4 runs (10 atoms, 4×4×4 k-mesh): from 8 s (bands at 19 k-points) to 28 s (bands at 81 k-points) on 4 vCPUs (AMD EPYC), summing to 56 s.", "r²SCAN+SOC single point with band energies, 2 runs (10 atoms, 50 k-points): 9 s (bands at 11 k-points) and 15 s (with a search for the band edges over many further k-points) on 16 vCPUs (AMD EPYC).", "Together these used 18 vCPU-minutes."]}}